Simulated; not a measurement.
{"formula": "KTeF6", "space_group": "R-3m", "property": "relaxed structure and formation energy", "method": {"name": "r²SCAN", "program": "our DFT code", "known_error": "On oxides and halides in our tests, it missed measured formation enthalpies by 0.07 eV per atom and volumes by 1% on average. Its competing phases and elements may have used any of our builds. Put on one zero, their energies agreed within 0.13 meV per atom in nine of ten, but about one magnetic run in fifty ended in another state."}, "notes": ["A learned potential took the relaxation's first steps, and DFT finished it. No distortion of lower symmetry was looked for, except any that an order of spins or orbitals brings, so the crystal may be unstable against one.", "The values with spin–orbit coupling rest on a further run, with no atom moved and the spins started along c. All the others leave it out. In our tests on six compounds, our DFT code and VASP differed by 0.01 eV per atom on average in the coupling's effect on the formation energy.", "The formation energy is relative to bcc K, trigonal Te and F₂ molecules.", "Its gap is called direct or indirect in the zone of the magnetic cell, which is 4 times as large as the crystal's primitive cell and folds its bands.", "r²SCAN can choose the wrong magnetic order, or give one to a crystal that really has none."], "caution": "Some of these results are doubtful; see the notes after them.", "structure": {"cell": {"a": 7.666, "c": 7.528}, "sites": [["K", "3a", 0, 0, 0], ["Te", "3b", 0, 0, 0.5], ["F", "18h", 0.1178, 0.8822, 0.6566]], "relaxed_in": "r²SCAN", "before_relaxation": {"source": "a calculated one from the Alexandria database", "space_group": "C2/m", "cell": {"a": 6.809, "b": 7.916, "c": 5.215, "beta": 100.62}, "sites": [["K", "2a", 0, 0, 0], ["Te", "2d", 0, 0.5, 0.5], ["F", "4i", 0.2304, 0, 0.5918], ["F", "8j", 0.0981, 0.3266, 0.7669]]}}, "values": {"formation_energy_eV_per_atom": -2.377, "energy_above_hull_meV_per_atom": 91, "cohesive_energy_eV_per_atom": 3.43, "band_gap_eV": 0.61, "gap_is_direct": false, "least_direct_gap_eV": 0.63, "density_g_per_cm3": 3.65, "volume_Å3_per_atom": 15.96, "magnetic_order": "antiferromagnetic", "kind_of_order_is_decided_in_this_method": true, "net_moment_μB_per_formula_unit": 0.0, "formation_energy_with_spin_orbit_eV_per_atom": -2.366, "band_gap_with_spin_orbit_eV": 0.61, "dimensions_of_bonding": 3, "is_polar": false, "nearest_neighbours_Å": {"Te–F": 1.96, "K–F": 2.86}, "neighbours": {"K": "12 F (6 at 2.86 and 6 at 3.02 Å)", "Te": "6 F at 1.96 Å [TeF₆ octahedron]", "F": "1 Te at 1.96 Å and 2 K at 2.86 and 3.02 Å"}, "lowest_mixture_of_other_formulas": [{"formula": "KTeF5", "space_group": "Pbcm", "share_of_atoms": 0.438, "formation_energy_eV_per_atom": -2.576, "structure_is_from": "the Materials Project"}, {"formula": "K2TeF8", "space_group": "Pnma", "share_of_atoms": 0.344, "formation_energy_eV_per_atom": -2.511, "structure_is_by_analogy": true}, {"formula": "TeF6", "space_group": "Pnma", "share_of_atoms": 0.219, "formation_energy_eV_per_atom": -2.186, "structure_is_from": "the Materials Project"}], "energy_above_that_mixture_meV_per_atom": 91}, "notes_on_the_results": {"notes": ["The hull is built from a list of measured and predicted phases of these elements, in the same method. Most of those were relaxed by a learned potential and then loosely by DFT, which in a few left the potential's cell as it was. Unlike the crystal, the competing phases and elements weren't searched for opposed orders of spins that no one atom holds, which could lower some of them.", "The crystal's relaxation began in space group C2/m with 8 atoms in the primitive cell, and ended within 0.03 Å of the higher symmetry of space group R-3m.", "No other structure of this formula was found to lie lower.", "Each spin is spread over several atoms or lies between them. The spin density's absolute value adds up to 1.06 μB per formula unit, and the moments within atomic spheres, without their signs, to 0.81. The state that counts as parallel spins has a net moment of 1.00 μB per formula unit.", "Where a spin is spread over several atoms, as here, the gap in r²SCAN was typically about half of HSE06's in our tests.", "By the formula's charges, its Te has a partly filled s shell, so in the real crystal those ions may split into two valences, and have no moments. In our tests the lowest forms of BaBiO₃, SrBiO₃ and BiO₂ had two Bi sites and no moments."]}, "run_times": {"relaxation_and_ground_state": ["The learned potential PET-MAD, first guess at the structure, which DFT may not use (8 atoms): 12 s on 4 vCPUs (Intel Xeon).", "Our DFT code, r²SCAN single point, 5 runs (8 atoms): from 10 s to 16 s (both of those: 160 k-points, spin-polarised, light settings) on 4 vCPUs (Intel Xeon), summing to 65 s.", "Our DFT code, r²SCAN single point, 3 runs (spin-polarised, light settings): from 6 s (16 atoms, 80 k-points) to 25 s (32 atoms, 40 k-points) on 16 vCPUs (Intel Xeon), summing to 38 s.", "Our DFT code, r²SCAN relaxation, 5 runs (8 atoms): from 10 s (150 k-points, 7 steps) to 51 s (810 k-points, 2 steps) on 4 vCPUs, summing to 2.1 min.", "Our DFT code, r²SCAN relaxation (8 atoms, 810 k-points, spin-polarised, 2 steps): 11 s on 16 vCPUs (AMD EPYC).", "Our DFT code, r²SCAN single point, 11 runs (spin-polarised): from 19 s (8 atoms, 128 k-points, light settings) to 4.0 min (16 atoms, 384 k-points) on 4 vCPUs, summing to 15 min.", "Our DFT code, r²SCAN single point, 2 runs (32 atoms, 192 k-points, spin-polarised): 1.8 to 2.7 min each on 16 vCPUs (Intel Xeon).", "Our DFT code, r²SCAN relaxation (32 atoms, 192 k-points, spin-polarised, 5 steps): 1.8 min on 16 vCPUs (Intel Xeon).", "Our DFT code, r²SCAN single point with band energies, 4 runs (32 atoms, spin-polarised): from 25 s (24 k-points, bands at 12 k-points) to 2.1 min (192 k-points, bands at 10 k-points) on 16 vCPUs (Intel Xeon), summing to 5.8 min.", "Our DFT code, r²SCAN+SOC single point with band energies (32 atoms, 24 k-points, bands at 12 k-points): 4.2 min on 16 vCPUs (Intel Xeon).", "Together these used 5.8 vCPU-hours."]}}